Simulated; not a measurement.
{"formula": "IrZnB", "space_group": "P2_1/m", "property": "optical response and colour of a metal", "method": {"name": "r²SCAN", "program": "dft", "known_error": "In our tests on 21 metals, its reflectance near 633 nm missed the measured one by 4 percentage points in the median, but by 19 to 28 in copper, TiN and AuAl₂, and in an earlier test by 38 in VN."}, "notes": ["The spectrum is that of independent particles, without local fields or spin–orbit coupling. The free electrons' damping isn't calculated, but taken as 0.1 eV. The transitions between bands are smeared by 0.1 eV, and their lifetimes, which would smooth peaks and dips, are left out.", "A reflectance is a flat surface's at normal incidence, and the colour is that of its mirror reflection in daylight. They and ε are means over polarisations. The film is free-standing and has that mean ε, and the sunlight is AM1.5G. The sphere is far smaller than the wavelength, and a value for a range is a mean over photon energy.", "The lowest plasmon is taken as the first energy at which ε₁ rises through zero with an ε₂ under 2, or under 5 if that zero is sharp. The strongest peak of energy loss can lie far higher. Over 8 eV ε₁ often grazes zero, so the plasmon can be many eV wide, and another zero could have counted. Its energy hasn't been tested against measurement."], "structure": {"cell": {"a": 4.204, "b": 2.899, "c": 5.922, "beta": 99.33}, "sites": [["Ir", "2e", 0.1779, 0.25, 0.1708], ["Zn", "2e", 0.7392, 0.25, 0.4445], ["B", "2e", 0.6452, 0.25, 0.0483]], "relaxed_in": "r²SCAN", "starting_structure": "a calculated one from the Alexandria database"}, "values": {"unscreened_plasma_energy_of_free_electrons_eV": 3.87, "least_unscreened_plasma_energy_over_polarisations_eV": 2.82, "polarisation_of_plasmon_and_onset": "in the direction in which the crystal conducts best", "lowest_plasmon_eV": 21.47, "interband_onset_eV": null, "reflectance_percent": {"450 nm": 43, "550 nm": 49, "633 nm": 49, "650 nm": 49}, "permittivity_at_633_nm": {"ε1": 9.7, "ε2": 20}, "interband_ε2": {"0.5 eV": 9.5, "0.75 eV": 8.9, "1 eV": 11, "1.25 eV": 12, "1.5 eV": 15, "2 eV": 19, "3 eV": 11, "5 eV": 12}, "colour_CIELAB": {"L*": 75, "a*": -3, "b*": 6, "C*": 7}, "sunlight_absorbed_by_an_opaque_piece_percent": 53, "daylight_through_a_10_nm_film_percent": 23, "width_of_hyperbolic_range_eV": 0.01, "absorption_of_a_small_sphere_in_water_um2_per_um3": {"400 to 700 nm": 12, "700 to 1350 nm": 4.9}, "mean_interband_ε2_from_800_to_2500_nm": 11}, "ground_state": {"method": "r²SCAN", "program": "dft", "energy_above_hull_meV_per_atom": 33, "magnetic_order": "none"}, "notes_on_the_results": {"notes": ["The free electrons' plasma energy is 3.87 eV (4.5 at 7° from a, 4.1 along b and 2.8 nearly perpendicular to the ab plane). The plasmon is given for light polarised in the direction in which the crystal conducts best. That polarisation's ε₁ first rises through zero at 0.88 eV, but with an ε₂ of 13 that is too damped to count as a plasmon. The lowest zero that is sharp, or has little loss, is the plasmon at 21.47 eV.", "Up to 8 eV, the mean ε₂ of the transitions between bands has local peaks of 20 at 1.8 eV and 15 at 3.7 eV. For light polarised in the direction in which the crystal conducts best, the ε₂ of the transitions between bands is already over 1 at 0.3 eV, the lowest energy that is looked at, so no onset is given. A clear window, in which it stays under 1 just above the plasmon, is looked for only where the plasmon lies under 5 eV.", "At 633 nm, by axis, ε is 2.3 + 32i at 23° from c, 9.8 + 13i along b and 17 + 15i at 13° from a. Depending on the polarisation, the reflectance runs from 42 to 60%, a contrast of 18 points.", "Between 0.5 and 5 eV, a small sphere of it in water absorbs with its most prominent peak at 3.04 eV, where its cross-section for each volume is 18 μm² per μm³ and ε is −0.32 + 11i for the polarisation that absorbs most. By 5 eV that cross-section has risen further, to 43. The sphere's plasmon needs ε₁ near −3.5 and a small ε₂.", "From 4.12 eV to 5.31 eV, ε₁ is negative for one polarisation and positive for another, and that is the widest of several such stretches. But to count as hyperbolic it has to be larger in size than ε₂ in both, and no such range is 0.05 eV wide. Within that stretch it comes nearest at 4.80 eV, where ε is −1.9 + 10i at 34° from a and 7.2 + 15i at 25° from c."]}, "run_times": {"this_property": ["r²SCAN single point with independent-particle optics (6 atoms, 800 k-points, 400-point k-mesh for the optics, 67 bands, k·p interpolation between the k-points): 56 s on 4 vCPUs (AMD EPYC)."]}}